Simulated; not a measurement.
{"formula": "RhPtZnGa", "space_group": "Pmmm", "property": "optical response and colour of a metal", "method": {"name": "r²SCAN", "program": "our DFT code", "known_error": "In our tests on 21 metals, its reflectance near 633 nm missed the measured one by 4 percentage points in the median, but by 19 to 28 in copper, TiN and AuAl₂, and in an earlier test by 38 in VN."}, "notes": ["The spectrum is that of independent particles, without local fields or spin–orbit coupling. The free electrons' damping isn't calculated, but taken as 0.1 eV. The transitions between bands are smeared by 0.1 eV, and their lifetimes, which would smooth peaks and dips, are left out.", "A reflectance is a flat surface's at normal incidence, and the colour is that of its mirror reflection in daylight. They and ε are means over polarisations. The film is free-standing and has that mean ε, and the sunlight is AM1.5G. The sphere is far smaller than the wavelength, and a value for a range is a mean over photon energy.", "The lowest plasmon is taken as the first energy at which ε₁ rises through zero with an ε₂ under 2, or under 5 if that zero is sharp. The strongest peak of energy loss can lie far higher. Over 8 eV ε₁ often grazes zero, so the plasmon can be many eV wide, and another zero could have counted. Its energy hasn't been tested against measurement."], "values": {"unscreened_plasma_energy_of_free_electrons_eV": 5.06, "least_unscreened_plasma_energy_over_polarisations_eV": 4.14, "polarisation_of_plasmon_and_onset": "along a", "lowest_plasmon_eV": 17.91, "interband_onset_eV": null, "reflectance_percent": {"450 nm": 46, "550 nm": 53, "633 nm": 55, "650 nm": 55}, "permittivity_at_633_nm": {"ε1": -2.3, "ε2": 17}, "interband_ε2": {"0.5 eV": 66, "0.75 eV": 45, "1 eV": 27, "1.25 eV": 22, "1.5 eV": 20, "2 eV": 16, "3 eV": 12, "5 eV": 6.7}, "plasmonic_quality_−ε1/ε2_at_633_nm": 0.13, "colour_CIELAB": {"L*": 78, "a*": 0, "b*": 7, "C*": 7}, "sunlight_absorbed_by_an_opaque_piece_percent": 41, "daylight_through_a_10_nm_film_percent": 29, "width_of_hyperbolic_range_eV": 0.0, "absorption_of_a_small_sphere_in_water_um2_per_um3": {"400 to 700 nm": 17, "700 to 1350 nm": 5.8}, "mean_interband_ε2_from_800_to_2500_nm": 34}, "structure": {"cell": {"a": 3.298, "b": 4.076, "c": 4.131}, "sites": [["Rh", "1a", 0, 0, 0], ["Pt", "1g", 0, 0.5, 0.5], ["Zn", "1d", 0.5, 0, 0.5], ["Ga", "1f", 0.5, 0.5, 0]], "relaxed_in": "r²SCAN", "starting_structure": "a calculated one from the Alexandria database"}, "ground_state": {"method": "r²SCAN", "program": "our DFT code", "energy_above_hull_meV_per_atom": 37, "magnetic_order": "none"}, "repeats": [{"of": "a metal's optical spectrum", "report": ["Where the record gives no value, any figure that this repeat has for it isn't a value either.", "Optical spectrum by independent particles, in VASP with r²SCAN, on the structure that r²SCAN relaxed in our DFT code, without local fields or spin–orbit coupling. It takes from our DFT code what the highest bands add to ε₁. The free electrons' damping isn't calculated, but taken as 0.1 eV. VASP smears the transitions by 0.23 eV, against 0.1 in our DFT code, so more of the lowest ones' absorption can show at 0.5 eV.", "The free electrons' plasma energy is 5.18 eV (6.4 along a, 4.7 along b and 4.2 along c). The plasmon is given for light polarised along a, where the crystal conducts best. That polarisation's ε₁ first rises through zero at 4.53 eV, but with an ε₂ of 6.2 that is too damped to count as a plasmon. The lowest zero that is sharp, or has little loss, is the plasmon at 17.11 eV.", "The transitions between bands give a mean ε₂ of 65 at 0.5 eV, 29 at 1 eV, 17 at 2 eV, 12 at 3 eV and 6.6 at 5 eV. Up to 8 eV, it has a peak of 8.6 at 6.3 eV. For light polarised along a, their ε₂ is already over 1 at 0.3 eV, the lowest energy that is looked at, so no onset is given. A clear window, in which it stays under 1 just above the plasmon, is looked for only where the plasmon lies under 5 eV.", "At 633 nm (1.96 eV) the mean ε is −3.1 + 17i, so that −ε₁/ε₂ is 0.18, and a flat surface reflects 56%, as a mean over polarisations. By axis, ε is −11 + 17i along a, 0.52 + 18i along b and 1.4 + 17i along c. By axis it reflects 67% along a, 51% along b and 50% along c, a contrast of 17 points.", "It reflects 46% at 450 nm, 53% at 550 nm and 56% at 650 nm. In daylight that is a lightness L* of 78, with a* = 1 (red is positive and green negative) and b* = 6 (yellow is positive and blue negative), for a chroma of 6.", "An opaque piece absorbs 41% of sunlight (AM1.5G), and a free film 10 nm thick, with its ε averaged over directions, would pass 29% of daylight.", "A sphere of it in water, far smaller than the wavelength, has a cross-section for absorption, in μm² for each μm³, of 17 from 400 to 700 nm and 5.8 from 700 to 1350 nm, as means over photon energy. It has no strong, clear peak between 0.5 and 5 eV, but rises to 50 by 5 eV. The sphere's plasmon needs ε₁ near −3.5 and a small ε₂.", "From 800 to 2500 nm the transitions between bands give a mean ε₂ of 33. Within that range their ε₂ is 65 at 0.5 eV, 43 at 0.75 eV, 29 at 1 eV, 23 at 1.25 eV and 19 at 1.5 eV.", "From 1.41 eV to 3.88 eV, ε₁ is negative for one polarisation and positive for another, and that is the widest of several such stretches. But to count as hyperbolic it has to be larger in size than ε₂ in both, and no such range is 0.05 eV wide. Within that stretch it comes nearest at 3.34 eV, where ε is −2.2 + 10i along a, 0.19 + 12i along b and 2.3 + 12i along c.", "These values are from the mean of the spectra on several k-meshes, whose plasma energies are 5.0, 5.2 and 5.3 eV."]}], "notes_on_the_results": {"notes": ["The free electrons' plasma energy is 5.06 eV (6.2 along a, 4.6 along b and 4.1 along c). The plasmon is given for light polarised along a, where the crystal conducts best. That polarisation's ε₁ first rises through zero at 4.49 eV, but with an ε₂ of 6.3 that is too damped to count as a plasmon. The lowest zero that is sharp, or has little loss, is the plasmon at 17.91 eV.", "Up to 8 eV, the mean ε₂ of the transitions between bands has a local peak of 9.0 at 6.3 eV. For light polarised along a, the ε₂ of the transitions between bands is already over 1 at 0.3 eV, the lowest energy that is looked at, so no onset is given. A clear window, in which it stays under 1 just above the plasmon, is looked for only where the plasmon lies under 5 eV.", "At 633 nm, by axis, ε is −11 + 16i along a, 1.2 + 18i along b and 2.8 + 17i along c. Depending on the polarisation, it reflects 66% along a, 50% along b and 48% along c, a contrast of 18 points.", "The absorption of a small sphere of it in water has no strong, clear peak between 0.5 and 5 eV, but rises to 49 μm² per μm³ by 5 eV. The sphere's plasmon needs ε₁ near −3.5 and a small ε₂.", "From 1.34 eV to 3.96 eV, ε₁ is negative for one polarisation and positive for another, and that is the widest of several such stretches. But to count as hyperbolic it has to be larger in size than ε₂ in both, and no such range is 0.05 eV wide. Within that stretch it comes nearest at 3.28 eV, where ε is −2.2 + 10i along a, 0.60 + 12i along b and 2.4 + 12i along c."]}, "run_times": {"this_property": ["Our DFT code, r²SCAN single point with independent-particle optics (4 atoms, 1,120 k-points, 560-point k-mesh for the optics, 60 bands, k·p interpolation between the k-points): 39 s on 4 vCPUs (AMD EPYC)."]}}